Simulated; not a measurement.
{"formula": "Na8PaO6", "space_group": "R-3", "property": "one free layer's structure and bands, and the energy to peel it off the crystal", "method": {"name": "r²SCAN+rVV10", "program": "dft", "known_error": "Layers with moments or a Hubbard U are all but untested against measurement, and in our tests of r²SCAN+rVV10 on others its exfoliation energies lay within the wide scatter of measurements for three crystals and 35% under the one measurement for a fourth, and of gapless layers only graphene has been compared, whose work function it put 0.3 eV too low."}, "notes": ["The layer's values leave out spin–orbit coupling.", "Without a Hubbard U, r²SCAN can turn an insulating oxide or halide with moments into a metal, so the real layer may have a gap.", "The layer was relaxed with about 14 Å of vacuum between its images, keeping its symmetry, and wasn't tested for distortions or unstable vibrations. Its cell is converged to about 0.3% by its stress, with any steps made between relaxations in fixed cells.", "The space group and the ground state are the bulk crystal's, as are the sizes of the errors in the later notes, though their warnings about the method hold for the layer too.", "The remaining notes are on the crystal's structure and ground state.", "Few compounds of Pa have been made, so a missing competing phase is likelier than usual."], "caution": "Some of these results are doubtful; see the notes after them.", "structure": {"free_layer": {"layer_group_in_its_standard_setting": "p-31m", "cell": {"a": 5.968, "b": 5.968, "gamma": 120.0}, "columns": ["element", "x", "y", "height_Å"], "atoms": [["Na", 0.0, 0.638, -2.366], ["Na", 0.362, 0.362, -2.366], ["Na", 0.638, 0.0, -2.366], ["Na", 0.3333, 0.6667, 0.0], ["Na", 0.6667, 0.3333, 0.0], ["Na", 0.0, 0.362, 2.366], ["Na", 0.362, 0.0, 2.366], ["Na", 0.638, 0.638, 2.366], ["Pa", 0.0, 0.0, 0.0], ["O", 0.0, 0.2998, -1.301], ["O", 0.2998, 0.0, -1.301], ["O", 0.7002, 0.7002, -1.301], ["O", 0.0, 0.7002, 1.301], ["O", 0.2998, 0.2998, 1.301], ["O", 0.7002, 0.0, 1.301]], "relaxed_in": "r²SCAN+rVV10"}, "bulk_crystal": {"cell": {"a": 5.959, "c": 26.89}, "sites": [["Na", "6c", 0, 0, 0.3333], ["Na", "18f", 0.0003, 0.3621, 0.0881], ["Pa", "3a", 0, 0, 0], ["O", "18f", 0.0002, 0.3002, 0.9517]], "relaxed_in": "r²SCAN+rVV10", "starting_structure": "a calculated one from the Alexandria database"}}, "values": {"exfoliation_energy_meV_per_Å2": 24.7, "exfoliation_energy_meV_per_atom": 51, "layer_band_gap_eV": 0.0, "layer_states_at_fermi_level_per_eV_per_atom": 0.17, "layer_work_function_eV": 2.79, "layer_magnetic_order": "ferromagnetic", "layer_net_moment_μB_per_formula_unit": 0.48, "layer_thickness_between_outermost_nuclei_Å": 4.73, "layer_strain_when_freed_percent": 0.2, "layer_spacing_in_the_crystal_Å": 8.96, "shortest_contact_between_layers_Å": 4.64}, "ground_state": {"method": "r²SCAN+rVV10", "program": "dft", "energy_above_hull_meV_per_atom": 50, "magnetic_order": "none"}, "notes_on_the_results": {"notes": ["Those differ slightly, which adds to the error of any difference between the runs, and can by itself fail a check.", "Unlike the crystal, the free layer has moments, from a start with parallel spins, which alone was tried.", "The shortest contact between the crystal's layers is Na–Na, which may be partly a chemical bond, unlike those in the van der Waals crystals of our tests.", "The remaining notes are on the crystal's structure and ground state.", "The ground state's Fermi level lies about 0.8 eV above a gap of about 0.6 eV, with 1 electron between them for every 15 atoms. r²SCAN puts the filled 5f levels of protactinium too high and the empty ones too low, which can close a gap. Such salts are usually insulators, so the real crystal may well have a gap."]}, "run_times": {"this_property": ["r²SCAN+rVV10 single point, 5 runs (15 atoms, 800 k-points): 24 to 85 s each on 16 vCPUs, summing to 3.8 min.", "r²SCAN+rVV10 single point, 4 runs (15 atoms, 100 k-points, cell with vacuum): from 20 s to 83 s (both of those: spin-polarised) on 16 vCPUs, summing to 3.0 min.", "r²SCAN+rVV10 relaxation in a fixed cell, 3 runs (15 atoms, 100 k-points, spin-polarised, cell with vacuum): from 77 s (3 steps) to 1.7 min (4 steps) on 16 vCPUs (Intel Xeon), summing to 4.4 min.", "r²SCAN+rVV10 single point with band energies, 2 runs (15 atoms, 100 k-points, spin-polarised, cell with vacuum): 60 s (bands at 54 k-points) and 70 s (bands at 68 k-points) on 16 vCPUs (Intel Xeon).", "Together these used 3.6 vCPU-hours."]}}